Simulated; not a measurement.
{"property": "formation energy and charge levels of a defect in a 2D semiconductor or insulator", "host": "monolayer ZrSe₂ (1T)", "formula": "ZrSe2", "defect": "F on a site of Se", "symbol": "F_Se", "series": ["Atoms on a site of Se, in monolayer ZrSe₂, with what is put in changing", "Monolayers with F on the site of an anion, with the host changing"], "method": "Plane-wave PAW DFT in our DFT code, on a free-standing monolayer that repeats only in its plane, with no symmetry and no vibrations. r²SCAN+rVV10 made 49 rough relaxations in a cell of 36 sites at one k-point, from different sites, remade bonds, random moves and net spins, and from the lowest neutral shapes among 120 relaxations in the learned potential PET-MAD and in another. r²SCAN+rVV10 relaxed the lowest few at each charge in the main cell of 108 sites at Γ, and HSE06, which has no dispersion here, relaxed the lowest few of those, and each charge's shape at the next. r²SCAN+rVV10 also tried HSE06's lowest. rev-vdW-DF2 relaxed only r²SCAN+rVV10's lowest, or failing that HSE06's. Each of these three functionals has its own lattice, which is held. Forces were brought under 0.025 eV/Å. The charges from −2 to +2 were tried. The screened hybrid is a single point on HSE06's structure. It is r²SCAN with a share of exact exchange that follows the sheet's calculated screening, from 7% at short range to 100% at long range. Spin–orbit coupling is only in the values that name it, which are single points with any moment along the normal. Each listed charge's lowest state in the main cell was tested by our DFT code's search for lower electronic states. A charged cell is corrected to a lone defect by our own form of the dielectric-slab correction (after Komsa and others, Phys. Rev. X 4, 031044), with r²SCAN+rVV10's static polarisabilities and the far atoms' potentials. The large cell has 192 sites.", "lab_check_and_known_error": "This kind missed its lab check for levels, sites and ionisation energies, and passed it for the type of doping. The levels were measured by tunnelling in Mo and W dichalcogenides on substrates, while these sheets are free, and are themselves uncertain by 0.1 to 0.35 eV. With spin–orbit shifts added, HSE06's one-electron levels missed 21 measured depths by 0.30 eV on average (14% of the gap, against a mark of 10%), mostly by being shallower, and ordered 87% of clearly different pairs rightly. Its charge transition levels missed 12 by 0.29 eV (15%), the screened hybrid's by 0.27 (14%), and both ordered only 55% rightly. HSE06 had the measured type of doping in 24 of 26 cases, and the site, shape or spin in 10 of 14, some of them measured on thicker crystals, and two hosts' ionisation energies missed by 3% on average. Before doubtful measurements were set aside those were 25 of 29, 10 of 15 and, for three hosts, 6%. No formation energy was checked against a measurement. In r²SCAN+rVV10, and mostly in Mo and W dichalcogenides, a cell about twice as large moved formation energies and levels by 0.02 eV on average (under 1% of the mean energy or gap), though a shallow carrier's can move by 0.2. In that functional VASP repeated 49 formation energies to 0.02 eV on average (0.7% of their mean size), and 99 levels to under 0.01 eV (0.3% of the gap). In 59 cases from across this kind, a search with three times the starts found an HSE06 state that was over 0.1 eV lower (4% of a typical gap) at 10 of 195 charges, by up to 0.85 eV, though at none in a Mo or W dichalcogenide.", "definitions": "A defect counts as named while its guests stay near their sites and no other atom leaves its own by most of a bond. Other defects of the same atoms, such as swaps, weren't searched in full. Charge transition levels are thermodynamic, between the lowest shapes and spins found at each charge, and include the weakly screened energy of charging a sheet in vacuum. Of the band gaps, only the screened hybrid's and G₀W₀'s have that energy too, so a level just beyond another method's edge (a negative depth) can be inside a free sheet's gap. The screened hybrid's depths can be a few tenths of an eV too large, as its gap is mostly wider than G₀W₀'s and lacks spin–orbit coupling. A substrate or a dielectric would narrow the gap, and make donors and acceptors shallower. A carrier spreads over the cell if its mean weight on the outer half of the atoms is over 60% of that on all. A charge that is only such a carrier isn't counted, and a method that doesn't hold a charge has no value for its levels. A defect that is positive at mid-gap acts as a donor, and one that is negative as an acceptor, while a neutral one may still be a deep trap. There two charges are given where a level lies within 0.1 eV, and a neutral defect's spread carrier counts as given up. The screening length is 2π times the in-plane polarisability. One-electron levels are Kohn–Sham eigenvalues above that method's valence band, aligned by the far atoms with no charge correction. They're among the ten bands on either side of the last filled one, less those that spread over the cell. Without spin or spin–orbit coupling each holds two electrons. HSE06's solid reservoirs have r²SCAN+rVV10's cells, which are scaled to its own minimum unless they hold layers, chains or molecules. In a limit that is rich in one of the host's elements, the monolayer sets the other's, and no further compound is considered. A method in which the monolayer is unstable against its elements has no such limits. Heights count from the bent sheet, and nearest atoms are in Å from the defect's middle, with z along the normal. Moments are Hirshfeld's. A small v is a vacancy.", "notes": ["At the charge +2, r²SCAN+rVV10 didn't hold a further hole at the defect.", "At the charge -1, r²SCAN+rVV10 didn't hold a further electron at the defect.", "At the charge -2, r²SCAN+rVV10 didn't hold a further electron at the defect."], "host_values": {"lattice_constants_Å": {"HSE06": [3.792], "r²SCAN+rVV10": [3.793], "rev-vdW-DF2": [3.777]}, "bonds_in_HSE06_Å": {"Zr–Se": [2.69]}, "band_gap_eV": {"HSE06": 1.21, "screened hybrid": 1.82, "r²SCAN+rVV10": 0.84, "rev-vdW-DF2": 0.46, "r²SCAN+rVV10 with spin–orbit coupling": 0.69, "G₀W₀ from r²SCAN, on HSE06's structure": 1.74}, "valence_band_from_the_vacuum_eV": {"HSE06": -6.18, "screened hybrid": -6.5, "r²SCAN+rVV10": -5.99, "rev-vdW-DF2": -5.76, "r²SCAN+rVV10 with spin–orbit coupling": -5.83}, "static_screening_length_in_r²SCAN+rVV10_Å": 169.1, "carriers_trapped_by_the_perfect_sheet": {"about": "In the same cells and methods, the sheet with no defect was searched for a pair of holes or of electrons that traps itself, from joined atoms and broken bonds, and in HSE06 for a single carrier, from a few distortions. A positive depth means that they are lower trapped than in the band, and a negative one that the state is metastable. No barrier to trapping was calculated, and none of this was checked against a measurement.", "states": [{"carriers": "two holes", "structure_in_HSE06": "Of the host's atoms, these have drawn together: Se–Se from 3.79 to 2.39 Å. Of the host's atoms, these have drawn apart: Se–Zr from 2.69 to 3.69 Å (×2). The sheet bends by 0.3 Å across the cell.", "transition": "(+2/0)", "above_the_valence_band_eV": {"HSE06": -0.48, "screened hybrid": -0.25, "r²SCAN+rVV10": -0.73}}]}, "formation_energy_eV_per_formula_unit": {"HSE06": -4.71, "r²SCAN+rVV10": -4.49, "rev-vdW-DF2": -3.9}}, "formation_energy_when_neutral_eV": {"caution": "Some of these results are doubtful; see the notes after them.", "from F₂ gas and solid Se (P3_121)": {"HSE06": -2.18, "r²SCAN+rVV10": -2.55, "rev-vdW-DF2": -2.7, "r²SCAN+rVV10 in the large cell": -2.5}, "on the two limits": "They are lower bounds, since a guest's own compounds with the host's elements may form first, which can raise them by several eV.", "Zr-rich, with F from F₂ gas": {"HSE06": -4.53, "r²SCAN+rVV10": -4.79, "rev-vdW-DF2": -4.65}, "Se-rich, with F from F₂ gas": {"HSE06": -2.18, "r²SCAN+rVV10": -2.55, "rev-vdW-DF2": -2.7}, "notes_on_the_results": {"caution": ["A carrier spreads over the cell, so this value depends on the cell's size. In r²SCAN+rVV10 it moves by +0.14 eV from Γ to the zone's boundary."]}}, "charge_with_the_Fermi_level_at_mid_gap": {"HSE06": "+1", "screened hybrid": "+1", "r²SCAN+rVV10": "+1", "rev-vdW-DF2": "+1"}, "charges_stable_within_the_gap": {"HSE06": [1, 0], "screened hybrid": [1, 0]}, "charge_transition_levels": [{"transition": "(+1/0)", "caution": "Some of these results are doubtful; see the notes after them.", "from_the_vacuum_eV": {"HSE06": -5.15, "screened hybrid": -5.17, "r²SCAN+rVV10": -5.29, "rev-vdW-DF2": -5.44, "r²SCAN+rVV10 with spin–orbit coupling": -5.29, "r²SCAN+rVV10 in the large cell": -5.28}, "above_the_valence_band_eV": {"HSE06": 1.03, "screened hybrid": 1.33, "r²SCAN+rVV10": 0.7, "rev-vdW-DF2": 0.32, "r²SCAN+rVV10 with spin–orbit coupling": 0.55, "r²SCAN+rVV10 in the large cell": 0.71}, "below_the_conduction_band_eV": {"HSE06": 0.17, "screened hybrid": 0.5, "r²SCAN+rVV10": 0.14, "rev-vdW-DF2": 0.13, "r²SCAN+rVV10 with spin–orbit coupling": 0.14, "r²SCAN+rVV10 in the large cell": 0.13}, "notes_on_the_results": {"caution": ["A carrier spreads over the cell, so this is a shallow, band-like level whose depth is mostly set by the cell's size, above all in the screened hybrid. In r²SCAN+rVV10 it moves by +0.06 eV from Γ to the zone's boundary."]}}], "agreement_of_the_methods": "HSE06, r²SCAN+rVV10 and rev-vdW-DF2 agree on the sign of the formation energy from the elements, and span 0.52 eV, or 19% of the largest. HSE06, screened hybrid, r²SCAN+rVV10 and rev-vdW-DF2 agree on its charge at mid-gap. From the vacuum, the 4 functionals' (+1/0) levels span 0.29 eV, or 24% of HSE06's gap.", "states": [{"charge": 1, "method": "HSE06", "net_spin_μB": 0, "structure": "One F lies 0.92 Å inwards from a site of Se, with 3 Zr at 2.35 (×2) and 2.38 Å. The sheet bends by 0.2 Å across the cell.", "Bader_charges_e": ["F -0.85"], "one_electron_levels_in_the_gap_eV": {"HSE06": [], "r²SCAN+rVV10 with spin–orbit coupling": []}, "charge_correction_eV": 0.4, "nearest_atoms": ["F 0.00 0.00 0.46", "Zr 0.00 -2.22 -0.30", "Zr 1.93 1.12 -0.31", "Zr -1.95 1.13 -0.31", "Se 1.94 -1.12 -1.81", "Se -1.95 -1.12 -1.80", "Se -0.01 2.25 -1.81", "Se -1.82 -3.17 1.40", "Se -3.66 0.02 1.40", "Se -1.85 3.17 1.39", "Se 1.84 3.17 1.39", "Se 1.81 -3.17 1.40", "Se 3.65 0.02 1.39"]}, {"charge": 0, "method": "HSE06", "net_spin_μB": 1, "structure": "One F lies 0.92 Å inwards from a site of Se, with 3 Zr at 2.34, 2.36 and 2.38 Å. The sheet bends by 0.2 Å across the cell.", "Bader_charges_e": ["F -0.85"], "electrons_spread_over_the_cell": 1, "one_electron_levels_in_the_gap_eV": {"HSE06": [], "r²SCAN+rVV10 with spin–orbit coupling": []}, "nearest_atoms": ["F 0.00 0.00 0.47", "Zr 0.00 -2.22 -0.29", "Zr 1.93 1.12 -0.29", "Zr -1.94 1.13 -0.30", "Se 1.94 -1.11 -1.79", "Se -1.95 -1.12 -1.80", "Se 0.00 2.25 -1.80", "Se -1.85 3.17 1.40", "Se -3.66 0.02 1.40", "Se 1.84 3.17 1.40", "Se 1.82 -3.17 1.41", "Se 3.66 0.02 1.41", "Se -1.82 -3.17 1.40"]}], "run_times": ["r²SCAN+rVV10 single point in our DFT code (36 atoms): 15 s on 4 vCPUs (AMD EPYC).", "r²SCAN+rVV10 rough relaxations of the search, up to eight in turn, in our DFT code, 12 runs (36 atoms): 65 to 1,587 s each on 4 vCPUs (AMD EPYC, Intel Xeon).", "relaxations with a learned potential, and not DFT (36 atoms): 11 s on one shared H100.", "relaxations with the learned potential PET-MAD, and not DFT (36 atoms): 141 s on 16 vCPUs (AMD EPYC).", "r²SCAN+rVV10 single point in our DFT code, 4 runs (108 atoms): 99 to 180 s each on 16 vCPUs (AMD EPYC, Intel Xeon).", "r²SCAN+rVV10 relaxation in our DFT code, 5 runs (108 atoms): 122 to 975 s each on 16 vCPUs (AMD EPYC, Intel Xeon).", "HSE06 single point in our DFT code (108 atoms): 17 s on one H200.", "HSE06 relaxation in our DFT code, 2 runs (108 atoms): 419 to 484 s each on 16 vCPUs (AMD EPYC, Intel Xeon).", "HSE06 search for a lower electronic state in our DFT code, in which at least one calculation stopped for want of memory, 2 runs (108 atoms): 567 to 1,436 s each on 16 vCPUs (AMD EPYC, Intel Xeon).", "HSE06 search for a lower electronic state in our DFT code (108 atoms): 64 s on one H200.", "r²SCAN+rVV10 search for a lower electronic state in our DFT code, 2 runs (108 atoms): 434 to 564 s each on 16 vCPUs (Intel Xeon).", "screened hybrid single point in our DFT code (108 atoms): 40 s on one H200.", "screened hybrid single point with a search for a lower electronic state in our DFT code, 2 runs (108 atoms): 64 to 309 s each on one H200.", "rev-vdW-DF2 single point in our DFT code (108 atoms): 76 s on 16 vCPUs (AMD EPYC).", "rev-vdW-DF2 relaxation with a search for a lower electronic state in our DFT code, 2 runs (108 atoms): 113 to 405 s each on 16 vCPUs (AMD EPYC, Intel Xeon).", "r²SCAN+rVV10 spin–orbit single point in our DFT code (108 atoms): 14 s on one H200.", "r²SCAN+rVV10 spin–orbit single point with a search for a lower electronic state in our DFT code, 2 runs (108 atoms): 26 to 56 s each on one H200.", "r²SCAN+rVV10 single point in our DFT code (192 atoms): 14 s on one H200.", "r²SCAN+rVV10 relaxation in our DFT code, 2 runs (192 atoms): 23 to 34 s each on one H200.", "HSE06 search for a lower electronic state in our DFT code (108 atoms): 1,355 s on 60 vCPUs (AMD EPYC)."]}